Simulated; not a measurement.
{"formula": "CsCaInBr6", "space_group": "P312", "property": "relaxed structure and formation energy", "method": {"name": "r²SCAN+rVV10", "program": "dft"}, "notes": ["A learned potential took the relaxation's first steps, and DFT finished it. No distortion of lower symmetry was looked for, except any that an order of spins or orbitals brings, so the crystal may be unstable against one.", "The hull is built from a list of measured and predicted phases of these elements, in the same method. Most of those were relaxed by a learned potential and then loosely by DFT, which in a few left the potential's cell as it was.", "The formation energy is relative to bcc Cs, fcc Ca, fcc In and solid Br₂.", "Our list of phases has no other structure of this formula, so none was compared.", "The gap of a halide in r²SCAN+rVV10 is typically 25 to 35% too narrow, by our tests."], "structure": {"cell": {"a": 7.197, "c": 7.959}, "sites": [["Cs", "1a", 0, 0, 0], ["Ca", "1d", "1/3", "2/3", 0.5], ["In", "1f", "2/3", "1/3", 0.5], ["Br", "6l", 0.3762, 0.0197, 0.6992]], "relaxed_in": "r²SCAN+rVV10", "before_relaxation": {"source": "a calculated one from the Alexandria database", "space_group": "P312", "cell": {"a": 7.357, "c": 8.125}, "sites": [["Cs", "1a", 0, 0, 0], ["Ca", "1d", "1/3", "2/3", 0.5], ["In", "1f", "2/3", "1/3", 0.5], ["Br", "6l", 0.3817, 0.0191, 0.6976]]}}, "values": {"formation_energy_eV_per_atom": -1.664, "energy_above_hull_meV_per_atom": 48, "cohesive_energy_eV_per_atom": 3.28, "band_gap_eV": 3.42, "gap_is_direct": false, "least_direct_gap_eV": 3.44, "density_g_per_cm3": 3.57, "volume_Å3_per_atom": 39.67, "magnetic_order": "none", "dimensions_of_bonding": 3, "is_polar": false, "nearest_neighbours_Å": {"In–Br": 2.69, "Ca–Br": 2.88, "Cs–Br": 3.56}, "neighbours": {"Cs": "6 Br at 3.56 Å [CsBr₆ octahedron, angles 80 to 103°]", "Ca": "6 Br at 2.88 Å [CaBr₆ octahedron, angles 80 to 96°]", "In": "6 Br at 2.69 Å [InBr₆ octahedron, angles 87 to 96°]", "Br": "1 In at 2.69 Å, 1 Ca at 2.88 Å and 1 Cs at 3.56 Å"}, "lowest_mixture_of_other_formulas": [{"formula": "Cs3In2Br9", "space_group": "P6_3/mmc", "share_of_atoms": 0.518, "formation_energy_eV_per_atom": -1.537, "structure_is_from": "Alexandria"}, {"formula": "CaBr2", "space_group": "R-3m", "share_of_atoms": 0.333, "formation_energy_eV_per_atom": -2.298, "structure_is_from": "Alexandria"}, {"formula": "InBr3", "space_group": "C2/m", "share_of_atoms": 0.148, "formation_energy_eV_per_atom": -1.007, "structure_is_from": "the Materials Project"}], "energy_above_that_mixture_meV_per_atom": 48}, "notes_on_the_results": {"notes": ["Through its 6 Br, Ca shares edges with 3 In. Through its 6 Br, In shares edges with 3 Ca. That count leaves out Cs.", "The CaBr₂ in the mixture lies 7 meV per atom below a measured form, which is in space group Pnnm (COD 4031227).", "No moments survive from a start with parallel spins.", "The band gap is indirect, from M to Γ. The least direct gap lies at Γ."], "on_the_method": {"known_error": "On compounds with a large volume per atom in our tests, it missed measured formation enthalpies by 0.06 eV per atom and volumes by 1.7% on average. Its competing phases and elements may have used any of our builds. Put on one zero, their energies agreed within 0.13 meV per atom in nine of ten, but about one magnetic run in fifty ended in another state."}}, "run_times": {"relaxation_and_ground_state": ["The learned potential PET-MAD, first guess at the structure, which DFT may not use (9 atoms): 17 s on 4 vCPUs (AMD EPYC).", "r²SCAN+rVV10 single point (9 atoms, 48 k-points, spin-polarised): 11 s on 4 vCPUs (AMD EPYC).", "r²SCAN+rVV10 relaxation (9 atoms, 48 k-points, 7 steps): 17 s on 4 vCPUs (AMD EPYC).", "r²SCAN+rVV10 relaxation (9 atoms, 150 k-points, 2 steps): 10 s on 16 vCPUs (Intel Xeon).", "r²SCAN+rVV10 single point with band energies, 2 runs (9 atoms, 48 k-points): 8 s (bands at 11 k-points) and 11 s (bands at 33 k-points) on 4 vCPUs (AMD EPYC).", "Together these used 6.9 vCPU-minutes."]}}